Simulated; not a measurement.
{"formula": "Sr3PbBr8", "space_group": "C222", "property": "effective masses", "method": {"name": "r²SCAN+rVV10 without spin–orbit coupling or phonons, as the bare bands' conductivity masses, averaged over each edge's carriers at 300 K", "program": "The DFT code and BoltzTraP2 26.3.1", "known_error": "Without spin–orbit coupling, masses in compounds of Tl, Pb, Bi, Po or At can be far off, and in our tests on two lead chalcogenides were about four times the measured ones or more."}, "notes": ["A carrier's mass is the harmonic mean over directions.", "The distance to the next band is the least at one k-point, among the states within 0.1 eV of the edge.", "Spin–orbit coupling on its heavy atoms can change the masses markedly.", "Coordinates of k are in the reciprocal axes of the conventional cell.", "The remaining notes are on the crystal's structure and ground state.", "Without spin–orbit coupling, the gap in r²SCAN+rVV10 of a halide of Tl or Pb is typically about 10% too narrow.", "With spin–orbit coupling a gap in r²SCAN+rVV10 is usually too narrow, so it needn't be nearer the real one than the gap without."], "structure": {"cell": {"a": 8.249, "b": 13.02, "c": 8.828}, "sites": [["Sr", "2a", 0, 0, 0], ["Sr", "4k", 0.25, 0.25, 0.7492], ["Pb", "2d", 0, 0, 0.5], ["Br", "4g", 0, 0.2328, 0], ["Br", "4h", 0, 0.2327, 0.5], ["Br", "8l", 0.2522, 0.0161, 0.7495]], "relaxed_in": "r²SCAN+rVV10", "starting_structure": "a calculated one from the Alexandria database"}, "values": {"electron_mass_mₑ": 1.3, "electron_masses_by_direction_mₑ": {"along c": 0.66, "along a": 1.5, "along b": 13}, "electron_density_of_states_mass_mₑ": 3.3, "effective_density_of_conduction_states_at_300_K_per_cm3": 1.5e+20, "conduction_bottom_at": "zone-boundary point k = (0.5, 0.5, 0)", "distance_to_the_next_conduction_band_eV": 0.22, "hole_mass_mₑ": 2.2, "hole_masses_by_direction_mₑ": {"along c": 1.2, "along a": 2.1, "along b": 32}, "hole_density_of_states_mass_mₑ": 4.0, "effective_density_of_valence_states_at_300_K_per_cm3": 2e+20, "valence_top_at": "near k = (0.46, 0, 0.5)", "distance_to_the_next_valence_band_eV": 0.49}, "ground_state": {"method": "r²SCAN+rVV10", "program": "dft", "energy_above_hull_meV_per_atom": 78, "magnetic_order": "none"}, "run_times": {"this_property": ["r²SCAN+rVV10 single point with band energies, 5 runs (12 atoms, 3×3×3 k-mesh): from 21 s (bands at 32 k-points) to 49 s (bands at 320 k-points) on 16 vCPUs (Intel Xeon), summing to 2.9 min.", "r²SCAN+rVV10 single point with band energies (12 atoms, 3×3×3 k-mesh, bands at 1 k-point): 11 s on 4 vCPUs (Intel Xeon).", "BoltzTraP2, band interpolation and Boltzmann transport (12 atoms, 5 bands, 429 irreducible k-points): 4 s on 4 vCPUs (AMD EPYC).", "Together these used 47 vCPU-minutes."]}}